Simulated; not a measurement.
{"formula": "Zr2RhIn", "space_group": "P4/mmm", "property": "magnetic moments under pressure", "method": {"name": "r²SCAN, from cells of slightly less and more volume with the shape and atoms relaxed, at 0 K", "program": "dft", "known_error": "In our tests of r²SCAN on three strongly magnetic metals, the net moment's fall with pressure was within 12% of the measured one in two of them, but three times too small in YFe₂, and in 29 crystals whose d ln m/d ln V was 1 or more, another meta-GGA found no magnetic order in half, and typically differed by a factor of two in the rest."}, "caution": "The crystal's structure or ground state is in some doubt; see the notes after the results.", "structure": {"cell": {"a": 3.089, "c": 8.309}, "sites": [["Zr", "2g", 0, 0, 0.2179], ["Rh", "1c", 0.5, 0.5, 0], ["In", "1d", 0.5, 0.5, 0.5]], "relaxed_in": "r²SCAN", "starting_structure": "a calculated one from the Alexandria database"}, "values": {"log_moment_slope_with_log_volume": 2.11, "hydrostatic_bulk_modulus_GPa": 120}, "ground_state": {"method": "r²SCAN", "program": "dft", "energy_above_hull_meV_per_atom": 96, "magnetic_order": "antiferromagnetic"}, "notes_on_the_results": {"notes": ["With 2% less and more volume (steps of 0.02 in ln V), and the shape and atoms relaxed, in the same magnetic order, the pressure changes by +2.52 and −2.29 GPa, which is a bulk modulus of 120 GPa. Each 1% of volume changes a by 0.30% and c by 0.40%.", "The integral of the spin density's size, which is 0.23 μB per atom, changes by −4.08% when squeezed and by +4.36% when stretched, so d ln m/d ln V is 2.11.", "The remaining notes are on the crystal's structure and ground state.", "DFT often gives a metal weak moments that the real one lacks, so this one's may not be real."]}, "run_times": {"this_property": ["r²SCAN relaxation in a fixed cell, 7 runs (8 atoms, 512 k-points, spin-polarised): from 14 s to 23 s (both of those: 2 steps) on 16 vCPUs (Intel Xeon), summing to 2.2 min."]}}